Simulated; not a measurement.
{"formula": "Ba2AgS2I2", "space_group": "I4/mmm", "property": "plasma frequency and Fermi velocity", "method": {"name": "r²SCAN+rVV10", "program": "The DFT code and BoltzTraP2 26.3.1", "known_error": "In our tests on 28 metals, its plasma frequencies missed the measured ones by 13% in the median and were mostly too high, most of all in the magnets Fe and FeSn, at 1.7 and 2.6 times the measured."}, "notes": ["BoltzTraP2 interpolated the bands from 244 irreducible k-points. The sums over the Fermi surface are at 300 K, without spin–orbit coupling. The plasma frequency is Drude's, unscreened. All electrons are taken to have one mean free path λ, which isn't calculated. Correlations that make electrons heavier are left out."], "caution": "Some of these results are doubtful; see the notes after them.", "values": {"plasma_frequency_eV": 2.46, "rms_fermi_velocity_1e5_m_per_s": 8.16, "resistivity_times_mean_free_path_1e-16_ohm_m2": 66.5, "lowest_plasma_frequency_eV": 0.11, "highest_plasma_frequency_eV": 3.02, "resistivity_times_mean_free_path_along_best_axis_1e-16_ohm_m2": 44.4, "resistivity_times_mean_free_path_along_worst_axis_1e-16_ohm_m2": null}, "structure": {"cell": {"a": 4.922, "c": 18.21}, "sites": [["Ag", "2a", 0, 0, 0], ["Ba", "4e", 0, 0, 0.3859], ["S", "4c", 0, 0.5, 0], ["I", "4e", 0, 0, 0.1852]], "relaxed_in": "r²SCAN+rVV10", "starting_structure": "a calculated one, made by putting other elements into a structure from the Materials Project or the Crystallography Open Database and relaxing it with the learned potential PET-OMat"}, "ground_state": {"method": "r²SCAN+rVV10", "program": "dft", "energy_above_hull_meV_per_atom": 0, "magnetic_order": "none"}, "notes_on_the_results": {"notes": ["The plasma frequency is 3.02 eV in the ab plane and 0.11 along c, with a root mean square of 2.46. On their own k-mesh, these sums have 0.11 states per eV and atom at the Fermi level.", "The resistivity times λ is 44.4 × 10⁻¹⁶ Ω m² in the ab plane and 33000 along c, with a harmonic mean of 66.5. A product of over 999 isn't given as a value, since it is only rough, and the k-mesh's noise can make it far too low.", "A plasma frequency under 0.2 eV may be mostly the k-mesh's noise."]}, "run_times": {"this_property": ["r²SCAN+rVV10 single point with band energies (7 atoms, 243 k-points, bands at 46 k-points): 18 s on 4 vCPUs (Intel Xeon).", "r²SCAN+rVV10 single point with band energies, 4 runs (7 atoms, 243 k-points): from 10 s (bands at 244 k-points) to 18 s (bands at 320 k-points) on 16 vCPUs (Intel Xeon), summing to 56 s.", "BoltzTraP2, band interpolation and Boltzmann transport, 3 runs (7 atoms, 2 bands): from 3 s (46 irreducible k-points) to 3 s (244 irreducible k-points) on 4 vCPUs (Intel Xeon), summing to 9 s.", "Together these used 17 vCPU-minutes."]}}